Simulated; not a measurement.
{"formula": "La2CuO4", "space_group": "Cmce", "property": "vacancy", "of": {"defect": "Cu vacancy", "charge": 0}, "method": {"name": "r²SCAN supercell, relaxed in a fixed cell", "program": "dft", "known_error": "In 25 pure metals the vacancy's energy was 0.3 eV from the measured one on average and up to 1.1 eV off, and five vacancies other than O's in compounds with a gap were 0.2 to 1.1 eV too low; no alloy or metallic compound was checked, and of magnetic compounds only two oxides, whose O vacancies were 0.3 and 0.9 eV too high."}, "notes": ["It is in an antiferromagnetic supercell of 84 atoms that repeats every 10.9 Å.", "In the compound the chemical potential of Cu is at most its element's, and wherever it is lower, the vacancy costs less by as much.", "Only the neutral defect was calculated, though in a crystal with a gap a charged one may cost less.", "The remaining notes are on the crystal's structure and ground state.", "A real form can lie above another if it is made at high pressure or temperature. DFT can also misrank two forms, as r²SCAN puts rutile above anatase, and hcp Co above bcc.", "r²SCAN can choose the wrong magnetic order, or give one to a crystal that really has none."], "caution": "Some of these results are doubtful; see the notes after them.", "structure": {"cell": {"a": 5.324, "b": 13.143, "c": 5.454}, "sites": [["La", "8f", 0, 0.1389, 0.4888], ["Cu", "4a", 0, 0, 0], ["O", "8e", 0.25, 0.4901, 0.25], ["O", "8f", 0, 0.1856, 0.0517]], "relaxed_in": "r²SCAN", "starting_structure": "a measured one from the Crystallography Open Database"}, "values": {"formation_energy_with_its_atom_put_in_its_element_eV": 1.38, "the_same_with_no_atom_moved_eV": 2.41, "element_as": "fcc Cu (space group Fm-3m)", "change_of_net_moment_muB": 1.0}, "ground_state": {"method": "r²SCAN", "program": "dft", "energy_above_hull_meV_per_atom": 25, "magnetic_order": "antiferromagnetic"}, "notes_on_the_results": {"notes": ["Relaxing moves the nearest atoms: 4 O by 0.08 Å outwards.", "The crystal's gap in r²SCAN is 0.88 eV, and the vacancy leaves 2.0 empty states about 0.2 eV above the valence band. Further empty levels lie down to about 0.2 eV under the conduction band.", "Many real oxides, nitrides and halides trap a hole on one or two anions beside a cation's vacancy, and a functional without exact exchange tends to spread it. So such a vacancy's empty levels may lie much deeper in the gap, and nothing here shows that it is a shallow acceptor.", "A learned potential (PET-OMat) gave DFT its first guess, and found no other low minimum by pushing the atoms around this vacancy. Four further starting structures for DFT had a new bond between two of the vacancy's anions. Those gave no clearly lower form.", "The remaining notes are on the crystal's structure and ground state.", "The crystal lies 25 meV per atom above another structure of this formula, one from the Materials Project in space group I4/mmm.", "Without a U, the gap in r²SCAN of a compound with moments on an open d shell can be several times too narrow."]}, "run_times": {"this_property": ["The learned potential PET-OMat, relaxations of a supercell with a vacancy (83 atoms, 1 defect position): 2.5 min on 16 vCPUs (AMD EPYC).", "r²SCAN relaxation in a fixed cell, 6 runs (16 k-points, spin-polarised): from 2.0 min (83 atoms, 5 steps) to 8.5 min (83 atoms, 11 steps) on 16 vCPUs (AMD EPYC), summing to 32 min.", "r²SCAN single point, 13 runs (spin-polarised): from 17 s (14 atoms, 270 k-points) to 3.4 min (83 atoms, 16 k-points) on 16 vCPUs (AMD EPYC), summing to 26 min.", "r²SCAN single point (14 atoms, 96 k-points, spin-polarised): 25 s on 4 vCPUs (AMD EPYC).", "Together these used 16 vCPU-hours.", "Its runs, timed or not, include those on the perfect crystal, but not any shared ones behind its element's energy."]}}